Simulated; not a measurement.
{"formula": "Tb(SeO3)Cl", "space_group": "Pnma", "property": "band gap under pressure", "method": {"name": "r²SCAN, from cells of slightly less and more volume with the shape and atoms relaxed, at 0 K", "program": "our DFT code", "known_error": "In our tests of r²SCAN on nine mostly stiff crystals without moments, the gap's dE/d ln V was on average 1.0 eV from the measured one and its dE/dP 7 meV per GPa, though a soft crystal's error per GPa can be many times that; none of those tests used our PAW files with 4f in the core."}, "notes": ["With 4f held in the core, the band edges are those of the other electrons, and the real crystal may have a 4f level between them.", "The remaining notes are on the crystal's structure and ground state.", "Tb is calculated as trivalent, with its 4f electrons held in the core, so their moment and levels are left out. Its PAW file is pslibrary's, regenerated with an added f projector that was set by agreement with VASP.", "Tb's filled 4f level can really lie above the anions' bands, and narrow the gap greatly.", "The gap in r²SCAN is usually too narrow, unless a real 4f level lies inside it."], "caution": "Some of these results are doubtful; see the notes after them.", "structure": {"cell": {"a": 7.308, "b": 6.977, "c": 8.832}, "sites": [["Tb", "4c", 0.1046, 0.25, 0.0385], ["Se", "4c", 0.2117, 0.25, 0.6319], ["Cl", "4c", 0.4376, 0.25, 0.1841], ["O", "4c", 0.2507, 0.25, 0.8185], ["O", "8d", 0.1413, 0.5736, 0.069]], "relaxed_in": "r²SCAN", "starting_structure": "a calculated one from the Materials Project"}, "values": {"gap_slope_with_pressure_meV_per_GPa": -52.2, "gap_slope_with_log_volume_eV": 1.73, "least_direct_gap_slope_with_log_volume_eV": null, "hydrostatic_bulk_modulus_GPa": 33.1}, "ground_state": {"method": "r²SCAN", "program": "our DFT code", "energy_above_hull_meV_per_atom": 0, "band_gap_eV": 5.01, "magnetic_order_without_4f_moments": "none"}, "notes_on_the_results": {"notes": ["With 2% less and more volume (steps of 0.02 in ln V), and the shape and atoms relaxed, the pressure changes by +0.72 and −0.60 GPa, which is a bulk modulus of 33.1 GPa. Each 1% of volume changes a by 0.93%, b by 0.14% and c by −0.06%.", "The r²SCAN gap changes by −34 meV when squeezed and by +35 meV when stretched, so dE/d ln V is 1.73 eV and dE/dP is −52.2 meV per GPa.", "The least direct gap changes by −40 meV when squeezed and by +24 meV when stretched. Those make no single slope. The squeezed side alone gives a dE/d ln V of 2.02 eV and the stretched side 1.18, and neither counts as a result."]}, "run_times": {"this_property": ["Our DFT code, r²SCAN relaxation in a fixed cell, 6 runs (24 atoms, 96 k-points): from 20 s (5 steps) to 40 s (6 steps) on 16 vCPUs (AMD EPYC), summing to 3.1 min.", "Our DFT code, r²SCAN single point with band energies, 3 runs (24 atoms, 24 k-points): from 13 s (bands at 33 k-points) to 16 s (bands at 31 k-points) on 16 vCPUs (AMD EPYC), summing to 42 s.", "Together these used 60 vCPU-minutes."]}}